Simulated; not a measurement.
{"formula": "Ca3SbBO3", "space_group": "P6_3/mmc", "property": "point defect", "of": {"defect": "Be on B's site"}, "method": {"name": "r²SCAN supercell at one k-point, searched from several starting structures in PBEsol, corrected for its size, and set against HSE06's band edges", "program": "VASP 6.6.1, with our DFT code for the band edges and the permittivity, and pydefect 0.10.1 for the correction", "known_error": "Twenty-four acceptors' levels were 0.26 eV from measured ones on average, and mostly too deep, and localised holes were up to 0.8 eV too deep; formation energies were 0.5 eV off for Schottky and Frenkel pairs, nearly all in halides, and a like calculation of neutral oxygen vacancies was 0.8 eV off."}, "notes": ["Charges from +1 to −1 were calculated, in a supercell of 64 atoms whose images lie 10.3 Å apart. There, at one mean-value k-point, away from Γ, VASP relaxed seven defect structures with PBEsol, and then, with r²SCAN, the best at each charge that the defect held. A relaxation stops, often at its first step in the second functional, once it is predicted to gain under 4 meV more in the first or 8 meV in the second, and that gain is counted. One that runs out of steps may have up to 50 meV left. The size correction (after Kumagai and Oba) uses a static permittivity of 10.0 to 13.8 by axis.", "The remaining notes are on the crystal's structure and ground state.", "The gap in r²SCAN is typically 20 to 30% too narrow, by our tests.", "With spin–orbit coupling a gap in r²SCAN is usually too narrow, so it needn't be nearer the real one than the gap without."], "caution": "Some of these results are doubtful; see the notes after them.", "structure": {"cell": {"a": 5.132, "c": 12.781}, "sites": [["Ca", "2b", 0, 0, 0.25], ["Ca", "4f", "1/3", "2/3", 0.6135], ["Sb", "2a", 0, 0, 0], ["B", "2c", "1/3", "2/3", 0.25], ["O", "6h", 0.4879, 0.9758, 0.25]], "relaxed_in": "r²SCAN", "starting_structure": "a calculated one, made by putting other elements into a structure from the Materials Project or the Crystallography Open Database and relaxing it with the learned potential PET-OMat"}, "values": {"host_band_gap_eV": 2.89, "stable_charges": [0, -1], "further_charges_may_be_stable": true, "transition_levels": [{"charges": "0/-1", "above_valence_band_eV": 0.47, "below_conduction_band_eV": 2.42, "kind": "hole localised at the defect"}], "formation_energy_with_fermi_level_at_valence_band_top_eV": {"0": 1.44, "-1": 1.91}, "formation_energy_with_fermi_level_in_mid_gap_eV": 0.46, "growth_for_these_energies": {"favours_the_defect": "most", "chemical_potentials_from_elements_at_0_K_eV": {"Be": -1.72, "B": -1.5}, "in_equilibrium_with": ["elemental Sb", "solid Ca₄Sb₂O from the Materials Project", "solid BeO from the Materials Project", "solid CaO from the Materials Project"]}, "unpaired_electrons": {"0": 1, "-1": 0}, "capture_of_a_carrier": {"charge_before": 0, "captures": "electron", "zero_phonon_line_eV": 2.42, "relaxation_energy_eV": 0.33, "mean_phonon_energy_meV": 50, "huang_rhys_factor": 6.7, "classical_barrier_to_nonradiative_capture_eV": 3.26, "emission_peak_if_radiative_eV": 2.09, "emission_width_at_300_K_eV": 0.35}}, "ground_state": {"method": "r²SCAN", "program": "our DFT code", "energy_above_hull_meV_per_atom": 0, "magnetic_order": "none"}, "notes_on_the_results": {"notes": ["Aligned by the mean electrostatic potential, HSE06's valence-band top lies 0.21 eV below r²SCAN's, and its conduction-band bottom 0.16 eV above r²SCAN's, whose gap is 2.53 eV with the supercell's settings. These values leave out spin–orbit coupling, which narrows the ground state's gap by 0.16 eV. Unless it is said below, a deep level stays put while those edges move, so its depth changes by that edge's shift.", "At the level (0/−1) the hole is localised on and around one Sb (one with 8 Ca neighbours). Its energy is taken from the orbital that it empties, in the distorted cell with that orbital filled, since r²SCAN would spread it out, and moves with the valence-band top from r²SCAN to HSE06. It isn't known whether the defect can turn positive, since no starting structure put a second hole into the first one's distortion.", "At a charge of −1, it has 3 O at 1.50 Å, where B had 3 O at 1.37 Å. At a charge of 0 the defect has the localised hole. 32% of its orbital is on one Sb, with 31% on another Sb, 5.1 Å away. The first Sb's 8 bonds to Ca, of 3.18 to 3.32 Å, lengthen by between 0.02 and 0.07 Å. Farther out, three O at 4.10 to 5.56 Å move most, by 0.22 to 0.27 Å.", "At a charge of 0 the defect can capture an electron from the conduction-band bottom, which frees 2.42 eV. The atoms then move, by 3.0 amu^½ Å in mass-weighted distance, and give 0.33 eV to phonons, so the emission peaks at 2.09 eV. Of that relaxation, 0.17 eV is the correction for the cell's size, mostly for the ions' polarisation beyond it. The motion and its forces are only those within the cell. By the forces that set off that motion, the phonons' mean energy is 50 meV, and so the Huang–Rhys factor is 6.7. That makes the band 0.30 eV wide at half its height in the cold, and 0.35 eV at 300 K. The two states' parabolas cross 3.3 eV up, which is the classical barrier to capture without light. Any error in HSE06's gap passes into these energies. Stiff modes rule the phonons' mean energy, so the Huang–Rhys factor is a lower bound. In our tests in GaN, this method's emission peaks were 0.15 to 0.9 eV too low.", "By this method a hole also traps itself in the perfect crystal, by perhaps 0.22 eV, so no more than the rest of its depth binds it to the defect.", "O₂ is taken as no richer than at 1000 K and 1 bar, and all else is at 0 K. With the Fermi level less than 0.98 eV below the conduction-band bottom its energy is below zero, so it would form until it had pushed the Fermi level back.", "Only the nearest neighbours are listed, so longer bonds may be left out. HSE06 often makes so wide a gap too narrow, by a few tenths of an eV or, in the widest, by over 2 eV, so levels may lie further from one edge or both than is given, and one just inside the true gap may be missed. The edges' error also passes into the formation energies of charged states, and of those with a shallow or localised carrier."]}, "run_times": {"this_property": ["Our DFT code, r²SCAN single point (16 atoms, 50 k-points): 10 s on 4 vCPUs (Intel Xeon).", "Our DFT code, HSE06 single point with band energies (16 atoms, 50 k-points, bands at 1 k-point): 49 s on 16 vCPUs (Intel Xeon).", "Our DFT code, r²SCAN single point with band energies (16 atoms, 108 k-points, bands at 4 k-points): 16 s on 4 vCPUs (Intel Xeon).", "Our DFT code, r²SCAN DFPT Γ-point phonons, permittivity and Born charges with their ground state (16 atoms, 81 k-points, further k-points of its own for the field's response): 46 s on 16 vCPUs (AMD EPYC).", "pydefect, finite-size charge corrections, 12 runs: 2 to 4 s each on 4 vCPUs (Intel Xeon), summing to 32 s.", "Its runs, timed or not, include those on the perfect crystal, and any on an element, but not those behind its hull of competing phases."]}}